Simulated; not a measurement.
{"formula": "TmAu3", "space_group": "Pmmn", "property": "relaxed structure and ground state", "method": {"name": "vdW-DF2", "program": "VASP 6.6.1", "in_general": "The crystal is relaxed with density functional theory in VASP, a plane-wave PAW code, using vdW-DF2, a nonlocal van der Waals functional, with spin. DFT starts from a learned potential's guess (PET-MAD or PET-OMat) where that lies near the starting structure, and from the starting structure too where the guess goes far. A few collinear magnetic orders are tried wherever a moment survives, and the relaxation keeps the starting symmetry unless such an order lowers it. All this is at 0 K, for perfectly ordered crystals, without zero-point energy, spin–orbit coupling or a Hubbard U. VASP gives the energies, forces and stresses, and our own optimiser moves the atoms and the cell, with the stress corrected for the finite cutoff.", "caveats": ["Holding 4f in the core can leave false steps in formation energy against La and Lu, which keep it in the valence. We haven't measured them in vdW-DF2. A frozen 4f shell overstates the lanthanides' contraction. In our r²SCAN tests against measured cells, insulators' volumes were typically 2% too large with Pr or Nd and 1 to 2% too small with Dy to Tm, against 0.5% too large with Y, La or Lu.", "Our PAW files hold the 4f electrons of Tm in the core, as those of a trivalent ion, so its 4f moments and levels are left out unless a method treats that shell by name."]}, "notes": ["Tm is calculated as trivalent, with its 4f electrons held in the core, so their moment and levels are left out.", "Holding 4f in the core can leave false steps in formation energy against La and Lu, which keep it in the valence. We haven't measured them in vdW-DF2. A frozen 4f shell overstates the lanthanides' contraction. In our r²SCAN tests against measured cells, insulators' volumes were typically 2% too large with Pr or Nd and 1 to 2% too small with Dy to Tm, against 0.5% too large with Y, La or Lu."], "values": {"volume_Å3_per_atom": 22.18, "density_g_per_cm3": 14.22, "formation_energy_eV_per_atom": -0.782, "band_gap_eV": 0.0, "magnetic_order_without_4f_moments": "none"}, "structure": {"origin_choice": 2, "cell": {"a": 5.131, "b": 6.589, "c": 5.247}, "sites": [["Tm", "2a", 0.25, 0.25, 0.164], ["Au", "2b", 0.25, 0.75, 0.1586], ["Au", "4e", 0.25, 0.5027, 0.6688]], "relaxed_in": "vdW-DF2", "starting_structure": "a calculated one from the Materials Project", "before_relaxation": {"space_group": "Pmmn", "origin_choice": 2, "cell": {"a": 4.958, "b": 6.078, "c": 5.097}, "sites": [["Tm", "2a", 0.25, 0.25, 0.1543], ["Au", "2b", 0.25, 0.75, 0.1644], ["Au", "4e", 0.25, 0.5051, 0.6612]]}}, "notes_on_the_results": {"notes": ["Relaxed TmAu₃: space group Pmmn, 8 atoms in the primitive cell, 22.18 Å³ per atom, 14.22 g/cm³", "Neighbours: Tm has 12 Au at 3.07 to 3.29 Å [anticuboctahedron]. Au1 has 8 Au (2 at 3.04, 2 at 3.13 and 4 at 3.19 Å) and 4 Tm (2 at 3.07 and 2 at 3.29 Å) [anticuboctahedron]. Au2 has 8 Au at 3.04 to 3.33 Å and 4 Tm (1 at 3.09, 1 at 3.13 and 2 at 3.16 Å) [anticuboctahedron].", "Formation energy: −0.782 eV per atom, from hcp Tm (space group P6_3/mmc) and fcc Au (space group Fm-3m).", "Magnetism: no moments. No lower state came from starting with parallel spins. Tm's 4f moment is left out, since its 4f electrons are held in the core.", "Band gap (vdW-DF2): none, so it is a metal. The density of states at the Fermi level, averaged over about 0.1 eV, is 0.36 per eV per atom."]}, "run_times": {"this_calculation": ["The learned potential PET-OMat, first guess at the structure, which DFT may not use (8 atoms): 9 s on 4 vCPUs (AMD EPYC).", "VASP, vdW-DF2 single point, 4 runs (8 atoms): from 61 s (36 k-points, spin-polarised, light settings) to 2.5 min (144 k-points, spin-polarised, light settings) on 16 vCPUs (AMD EPYC), summing to 6.8 min.", "The learned potential PET-OMat, finite-difference Hessian to precondition DFT's relaxation, 2 runs (8 atoms): 9 to 10 s each on 4 vCPUs (AMD EPYC).", "VASP, vdW-DF2 relaxation, 2 runs (8 atoms): 6.1 min (120 k-points, 5 steps) and 10 min (240 k-points, 7 steps) on 16 vCPUs (AMD EPYC).", "VASP, vdW-DF2 single point with band energies (8 atoms, 240 k-points, bands at 142 k-points): 5.7 min on 16 vCPUs (Intel Xeon).", "Together these used 7.7 vCPU-hours."]}}